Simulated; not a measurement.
{"material": "amorphous Ta₇₁Sc₂₉ oxide", "family": "amorphous high-κ oxides", "design": {"base": "Ta", "second": "Sc", "second_percent": 29, "third": null, "third_percent": 0, "fourth": null, "fourth_percent": 0, "nitrogen": 0}, "nominal_atomic_percent": {"O": 68.85, "Sc": 9.03, "Ta": 22.12}, "method": "One cell of this glass, which learned potentials quenched from the melt and DFT then relaxed. One cell's values scatter about the glass's. Springs kept the hot anions from pairing. So fast a quench leaves more disorder than a real glass has, and the composition may really crystallise or unmix. VASP then calculated the cells in r²SCAN+rVV10 at one k-point, without spin. A cell counts as relaxed if no force is over 0.15 eV/Å. A learned potential proposes how the ions follow a strain or a field, and directions in which it slides are pinned. That can leave one cell's modulus a fifth too high. The moduli are Voigt's averages, an upper bound. Neighbours are counted within 1.32 times the cation's usual distance to its three nearest anions, and their means are over the cations. The mean bond length averages each kind of bond's median. The formation energy is from the elements' crystals and molecules, whose runs had their own cutoff and k-meshes, with no correction. The electrons' responses are plain r²SCAN's. The spectrum is of independent electrons on a finer mesh, with the empty bands raised by HSE06's shift. Tauc's line is fitted where α is 30,000 to 200,000 per cm, and no gap is given where it ends well below the cells' lowest transitions. The index is at 633 nm, from ε∞ in a finite field, with that spectrum's dispersion.", "check_against_measurements": {"summary": "Against measurements on dense films and bulk glasses of oxides and oxynitrides, this method's mean error, and its root-mean-square error in a change, were: density 1% low and 5% (45 cases); Young's modulus 18% low and 21% (29 cases); index 1% high and 3% (34 cases); dielectric constant κ 3% low and 37% (76 cases); Tauc gap 13% low and 23% (31 cases, and 1 with no value). Over amorphous materials of all sorts, they were 1% high and 2% for 50 bond lengths, and 1% high and 13% for 53 coordination numbers. No formation energy or thermal conductivity was compared.", "properties": {"density": {"bar": "met", "least_change_taken_as_resolved": "12%"}, "Young's modulus": {"bar": "missed, with an error in a change of 21% (23% among films), against a bar of 11% and 64% for predicting no change", "least_change_taken_as_resolved": "26%"}, "refractive index": {"bar": "missed, with an error in a change of 4.1% among films, against a bar of 3.5% and 19% for predicting no change", "least_change_taken_as_resolved": "7%"}, "dielectric constant κ": {"bar": "missed, with an error in a change of 37% (45% among films), against a bar of 15% and 90% for predicting no change", "least_change_taken_as_resolved": "57%"}, "Tauc gap": {"bar": "missed, with an error in a change of 23%, against a bar of 9% and 39% for predicting no change", "least_change_taken_as_resolved": "26%"}, "mean bond length": {"bar": "missed, with an error in a change of 2.7% among films, against a bar of 2% and 22% for predicting no change", "least_change_taken_as_resolved": "4%"}, "mean coordination number": {"bar": "missed, with an error in a change of 13% (15% among films), against a bar of 10% and 69% for predicting no change", "least_change_taken_as_resolved": "17%"}}}, "atoms_in_the_cell": {"O": 71, "Sc": 9, "Ta": 23}, "density_g_per_cm3": 6.706, "youngs_modulus_gpa": 90.341, "mean_coordination": 5.844, "mean_bond_length_angstrom": 2.013, "formation_energy_ev_per_atom": -3.187, "static_dielectric_constant": 16.473, "refractive_index": 2.066, "tauc_gap_ev": 4.785, "bulk_modulus_gpa": 72.562, "shear_modulus_gpa": 34.948, "electronic_dielectric_constant": 4.106, "hse06_gap_between_levels_at_gamma_ev": 4.634, "failures": [], "structure_from_the_learned_potential": {"cubic_cell_side_angstrom": 11.417, "positions_angstrom": {"O": [[0.442, 10.912, 6.974], [0.019, 5.098, 6.729], [5.17, 2.761, 6.042], [3.421, 9.488, 3.226], [7.534, 3.577, 8.139], [0.898, 4.265, 3.922], [6.105, 10.942, 10.618], [4.843, 11.358, 4.492], [8.922, 9.642, 1.748], [2.301, 11.165, 4.847], [3.498, 0.754, 10.579], [8.173, 3.037, 1.645], [9.849, 0.231, 5.504], [11.397, 1.671, 10.06], [2.451, 8.749, 0.136], [10.724, 8.534, 11.377], [1.326, 6.438, 2.468], [10.816, 6.816, 4.063], [9.854, 3.962, 4.048], [7.706, 1.299, 6.722], [2.693, 7.86, 5.368], [2.363, 3.247, 10.26], [0.662, 10.957, 0.241], [3.922, 9.69, 9.639], [8.216, 1.943, 10.047], [8.805, 5.37, 2.406], [0.878, 3.196, 1.354], [5.394, 2.474, 11.405], [3.914, 5.472, 4.868], [4.964, 3.92, 8.637], [3.743, 10.707, 1.111], [3.267, 2.005, 4.071], [7.33, 0.507, 1.213], [5.563, 1.281, 8.722], [5.609, 5.723, 6.808], [0.624, 1.875, 4.641], [7.534, 2.011, 3.908], [9.426, 0.181, 8.276], [9.935, 3.401, 11.394], [8.817, 6.568, 11.082], [0.464, 8.888, 2.111], [7.273, 4.531, 11.063], [4.372, 6.831, 2.372], [7.423, 10.545, 4.779], [10.182, 6.694, 8.79], [2.368, 5.106, 7.964], [11.138, 10.958, 3.257], [10.868, 5.712, 1.001], [4.13, 10.923, 7.054], [5.001, 0.999, 2.255], [5.212, 8.281, 5.78], [0.166, 4.594, 9.656], [7.913, 8.925, 10.314], [6.181, 4.546, 3.076], [10.201, 2.736, 7.23], [1.932, 0.966, 2.256], [9.318, 9.193, 6.567], [4.543, 7.272, 11.065], [1.431, 10.497, 9.29], [6.189, 9.334, 1.419], [10.465, 9.291, 8.881], [3.21, 3.973, 2.374], [6.828, 10.321, 7.71], [0.853, 7.702, 7.477], [1.652, 6.841, 10.067], [7.538, 4.306, 5.374], [0.232, 9.277, 5.124], [3.81, 7.364, 8.092], [9.369, 11.096, 11.139], [2.704, 2.26, 7.343], [10.235, 1.016, 1.569]], "Sc": [[4.304, 8.595, 1.419], [3.799, 1.3, 5.917], [6.45, 3.184, 9.896], [10.904, 11.149, 9.647], [3.809, 9.677, 5.315], [0.817, 7.328, 0.692], [11.076, 3.493, 5.585], [6.631, 0.374, 3.438], [1.13, 7.963, 3.85]], "Ta": [[6.298, 4.009, 6.745], [2.367, 10.627, 10.831], [8.891, 1.638, 0.511], [4.423, 5.179, 3.123], [0.488, 5.94, 8.272], [7.941, 3.772, 3.547], [0.237, 11.405, 4.997], [5.063, 0.73, 0.314], [3.321, 7.803, 9.871], [1.819, 2.762, 3.043], [0.507, 3.211, 10.878], [8.837, 4.918, 0.541], [11.176, 9.174, 7.016], [5.298, 10.931, 8.566], [8.278, 10.811, 6.363], [9.558, 7.979, 10.046], [3.135, 3.547, 8.576], [7.592, 10.033, 0.416], [11.014, 5.425, 2.944], [3.409, 0.046, 3.037], [10.722, 10.349, 1.524], [4.144, 6.912, 6.262], [8.8, 1.938, 8.082]]}}, "structure_relaxed_by_dft": {"cubic_cell_side_angstrom": 11.219, "positions_angstrom": {"O": [[0.22, 10.576, 7.026], [0.284, 5.065, 6.476], [4.99, 2.707, 5.812], [3.287, 9.226, 3.071], [7.551, 3.835, 8.246], [1.033, 4.155, 3.888], [6.077, 10.817, 10.263], [4.73, 11.066, 4.413], [8.677, 9.499, 1.733], [2.17, 10.839, 4.7], [3.805, 0.612, 10.176], [8.138, 3.078, 1.621], [9.586, 0.38, 5.57], [10.556, 1.712, 10.023], [2.41, 8.578, 0.081], [10.361, 8.261, 0.07], [1.375, 6.34, 2.497], [10.723, 6.735, 4.215], [9.857, 3.774, 4.079], [7.431, 1.683, 6.828], [2.708, 7.61, 5.279], [2.08, 2.78, 9.734], [0.57, 10.643, 0.022], [3.723, 9.428, 9.404], [7.819, 2.081, 9.99], [8.683, 5.361, 2.654], [0.881, 3.242, 1.18], [5.269, 2.555, 11.168], [3.787, 5.225, 4.754], [4.944, 3.762, 8.478], [3.674, 10.627, 1.002], [3.172, 1.876, 3.939], [7.195, 0.625, 1.091], [4.324, 1.412, 7.883], [5.651, 5.432, 6.555], [0.57, 1.697, 4.415], [7.515, 1.791, 3.814], [9.063, 0.284, 8.213], [9.709, 3.526, 11.204], [9.057, 6.069, 10.409], [0.527, 8.789, 2.067], [6.94, 4.99, 0.101], [4.468, 6.679, 2.358], [7.262, 10.369, 4.877], [10.153, 6.915, 8.103], [2.48, 4.887, 7.931], [10.691, 10.621, 3.306], [10.585, 5.727, 1.18], [3.8, 10.388, 6.888], [4.937, 0.988, 2.279], [5.25, 7.974, 5.555], [0.085, 4.631, 9.438], [7.74, 8.567, 10.126], [6.152, 4.322, 3.149], [10.213, 2.737, 7.298], [1.834, 0.886, 2.073], [8.973, 9.108, 6.777], [4.565, 7.114, 10.898], [1.706, 11.091, 9.027], [6.031, 9.466, 1.453], [10.582, 9.179, 8.961], [3.232, 3.793, 2.195], [6.417, 10.539, 7.632], [1.24, 7.646, 7.509], [1.657, 6.573, 9.99], [7.603, 4.079, 5.426], [0.165, 9.013, 5.185], [3.972, 7.09, 7.979], [9.106, 10.908, 10.9], [2.197, 2.44, 6.703], [10.164, 0.955, 1.535]], "Sc": [[4.294, 8.4, 1.387], [3.655, 1.16, 5.825], [6.369, 3.699, 9.96], [10.916, 11.105, 9.126], [3.829, 9.342, 5.158], [0.799, 7.206, 0.741], [11.215, 3.264, 5.638], [6.575, 0.156, 3.336], [1.249, 7.884, 3.805]], "Ta": [[6.27, 3.684, 6.706], [2.383, 10.477, 10.625], [8.877, 1.669, 0.414], [4.416, 4.981, 3.042], [0.715, 5.851, 8.05], [7.922, 3.58, 3.629], [0.105, 11.099, 4.981], [5.182, 0.797, 0.37], [3.301, 7.516, 9.685], [1.781, 2.671, 2.905], [0.389, 3.196, 10.582], [8.676, 4.963, 0.767], [10.895, 8.719, 7.024], [4.76, 10.887, 8.431], [8.053, 10.752, 6.488], [9.417, 7.76, 9.757], [3.119, 3.125, 8.191], [7.472, 9.908, 0.249], [10.84, 5.344, 3.105], [3.298, 0.005, 2.955], [10.477, 10.137, 1.46], [4.197, 6.619, 6.127], [8.681, 2.159, 8.155]]}}, "run_times": ["melt and quench on the learned potential PET-MAD-S 1.6 (with VASP's single points, to correct its pressure), 6 runs (96 to 103 atoms): 5,459 to 7,252 s each on 4 vCPUs (AMD EPYC).", "r²SCAN+rVV10 relaxation in VASP, 6 runs (96 to 103 atoms): 519 to 4,183 s each on 16 vCPUs (AMD EPYC).", "r²SCAN response to a field in VASP, 4 runs (96 to 103 atoms): 1,844 to 2,942 s each on 16 vCPUs (AMD EPYC, Intel Xeon).", "r²SCAN+rVV10 force constants in VASP, 4 runs (96 to 103 atoms): 585 to 841 s each on 16 vCPUs (AMD EPYC, Intel Xeon).", "r²SCAN+rVV10 elastic constants in VASP, 6 runs (96 to 103 atoms): 1,205 to 1,713 s each on 16 vCPUs (AMD EPYC).", "HSE06 levels in VASP, 4 runs (96 to 103 atoms): 282 to 415 s each on 16 vCPUs (AMD EPYC, Intel Xeon).", "r²SCAN optical spectrum in VASP, 4 runs (96 to 103 atoms): 720 to 1,182 s each on 16 vCPUs (AMD EPYC)."]}